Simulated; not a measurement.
{"formula": "CdZnS2", "space_group": "R3m", "property": "effective masses", "method": {"name": "r²SCAN without spin–orbit coupling or phonons, as the bare bands' conductivity masses, averaged over each edge's carriers at 300 K", "program": "The DFT code and BoltzTraP2 26.3.1", "known_error": "In our tests against HSE06 with spin–orbit coupling, r²SCAN's mean masses were 8% off for the electrons of 12 semiconductors and 13% off for the holes of nine, which were mostly too light."}, "notes": ["A carrier's mass is the harmonic mean over directions.", "The distance to the next band is the least at one k-point, among the states within 0.1 eV of the edge.", "Spin–orbit coupling splits a degenerate valence top, and can make the holes' density-of-states mass lighter.", "The remaining notes are on the crystal's structure and ground state.", "The gap in r²SCAN is typically 20 to 30% too narrow, by our tests."], "structure": {"cell": {"a": 3.967, "c": 19.701}, "sites": [["Cd", "3a", 0, 0, 0], ["Zn", "3a", 0, 0, 0.4978], ["S", "3a", 0, 0, 0.1285], ["S", "3a", 0, 0, 0.6156]], "relaxed_in": "r²SCAN", "starting_structure": "a calculated one from the Alexandria database"}, "values": {"electron_mass_mₑ": 0.18, "electron_masses_by_direction_mₑ": {"in the ab plane": 0.19, "along c": 0.18}, "electron_density_of_states_mass_mₑ": 0.18, "effective_density_of_conduction_states_at_300_K_per_cm3": 1.9e+18, "conduction_bottom_at": "Γ", "distance_to_the_next_conduction_band_eV": 1.71, "hole_mass_mₑ": 0.79, "hole_masses_by_direction_mₑ": {"in the ab plane": 0.61, "along c": 2.0}, "hole_density_of_states_mass_mₑ": 1.8, "effective_density_of_valence_states_at_300_K_per_cm3": 5.9e+19, "valence_top_at": "Γ", "distance_to_the_next_valence_band_eV": 0.0}, "ground_state": {"method": "r²SCAN", "program": "dft", "energy_above_hull_meV_per_atom": 36, "magnetic_order": "none"}, "notes_on_the_results": {"notes": ["Two bands meet at the valence top, to within 5 meV.", "The remaining notes are on the crystal's structure and ground state.", "Another structure of this formula, one built by analogy in space group I-42d, lies 28 meV per atom below the crystal."]}, "run_times": {"this_property": ["r²SCAN single point with band energies, 6 runs (4 atoms, 108 k-points): from 5 s (bands at 1 k-point) to 11 s (bands at 320 k-points) on 4 vCPUs (AMD EPYC), summing to 50 s.", "BoltzTraP2, band interpolation and Boltzmann transport (4 atoms, 4 bands, 470 irreducible k-points): 8 s on 4 vCPUs (AMD EPYC).", "Together these used 3.9 vCPU-minutes."]}}